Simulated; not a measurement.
{"formula": "SrCu3Sn2", "space_group": "C2/m", "property": "orbital make-up of the electronic states", "method": {"name": "r²SCAN, with Löwdin's projections of the states", "program": "our DFT code", "known_error": "In our tests on 61 crystals, our DFT code and VASP agreed within 0.05 eV on a centre and 1 point on a share nine times in ten, but another choice of orbitals often changes a share by 10 to 60% of itself, and typically moves a centre by 0.1 eV, or by 0.3 for an early metal's d and 0.7 for a metal's p."}, "notes": ["Our DFT code projects the states on free atoms' orbitals, made orthogonal by Löwdin's method, and our own script averages over energy, so counts and shares are approximate.", "A shell's centre is the mean energy of the middle 80% of its filled states, over all its element's atoms, and its marks are the means around their 10% and 90% points. Its count includes its share of the bonds, so a formally empty shell has one too.", "Energies are from the Fermi level, and states are counted down to −12 eV, or −17 for Sn 5s and Sn 5p. A shell may have gaps between its marks, so its centre is a mean and needn't be a level. Weight in a distant band can pull a mark far out, and the centre too.", "Densities of states are of both spins, and are converged to about 5%, except beside narrow peaks and in dips. Those at the Fermi level are averaged over about 0.1 eV, so beside a steep edge they take in its tail.", "The rest of the states lies in shells that aren't named, such as most elements' outer s, or in no orbital, as between the atoms. Most metals' empty p shells aren't projected on, so their neighbours' counts and shares take in part of that weight.", "The empty d shell of Sr is projected on for the shares, and not for the counts.", "The d shell of Sr is wide enough to take in part of the neighbours' states, so its weight at the Fermi level can be too high.", "These states are calculated without spin–orbit coupling, which would split Sn 5p."], "structure": {"cell": {"a": 16.619, "b": 4.361, "c": 7.66, "beta": 114.78}, "sites": [["Sr", "4i", 0.1537, 0, 0.0902], ["Cu", "4i", 0.0057, 0, 0.6596], ["Cu", "4i", 0.3018, 0, 0.5323], ["Cu", "4i", 0.4177, 0, 0.3827], ["Sn", "4i", 0.1749, 0, 0.6482], ["Sn", "4i", 0.4704, 0, 0.7861]], "relaxed_in": "r²SCAN", "starting_structure": "a calculated one from the Alexandria database"}, "values": {"filled_shells": {"Cu 3d": {"electrons_per_atom": 9.8, "centre_eV": -3.16, "lower_mark_eV": -4.2, "upper_mark_eV": -2.2}, "Sn 5s": {"electrons_per_atom": 1.6, "centre_eV": -7.54, "lower_mark_eV": -9.4, "upper_mark_eV": -2.5}, "Sn 5p": {"electrons_per_atom": 3.5, "centre_eV": -2.69, "lower_mark_eV": -5.6, "upper_mark_eV": -0.5}}, "states_at_the_fermi_level_per_eV_per_atom": 0.36, "mean_states_per_eV_per_atom_in_ranges_from_the_fermi_level": {"−1.5 to 0 eV": 0.47, "−0.3 to 0 eV": 0.41, "0 to 0.3 eV": 0.35, "0 to 1.5 eV": 0.26}, "shares_at_the_fermi_level_percent": {"Sn 5p": 50, "Sr 4d": 20, "Cu 3d": 15, "Sn 5s": 3, "the rest": 13}, "states_at_the_fermi_level_per_eV_per_atom_of_its_element": {"Sr 4d": 0.43, "Cu 3d": 0.11, "Sn 5s": 0.028, "Sn 5p": 0.53}}, "ground_state": {"method": "r²SCAN", "program": "our DFT code", "energy_above_hull_meV_per_atom": 69, "magnetic_order": "none"}, "notes_on_the_results": {"notes": ["Within 1.5 eV of the Fermi level the density of states, per eV and atom and averaged over about 0.1 eV, is highest (0.62) at −1.40 eV. Within 1.5 eV of the Fermi level it is lowest (0.19) at +1.40 eV."]}, "run_times": {"this_property": ["Our DFT code, r²SCAN single point with density of states, 2 runs (12 atoms, 405 k-points, 2,560-point k-mesh for the density of states): 2.6 to 2.8 min each on 16 vCPUs (Intel Xeon).", "Of these, the runs added for the analysis of the shells (methods run: r²SCAN) used 42 vCPU-minutes.", "Of these, the runs added for the analysis of the Fermi level (methods run: r²SCAN) used 45 vCPU-minutes.", "A calculation may also rest on runs that weren't added for it."]}}